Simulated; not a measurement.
{"formula": "Na2GeAs2", "space_group": "Ibam", "property": "spin–orbit splittings at the band edges", "method": {"name": "r²SCAN with spin–orbit coupling", "program": "dft", "known_error": "In our tests on 11 semiconductors with no atom heavier than tellurium, r²SCAN's split-off energies were typically 5% under the measured ones (in Carrier and Wei, arXiv:cond-mat/0403409), while its gaps are usually too narrow, and its spin splittings have had only one test against measurement (Sakano et al., arXiv:1205.3005)."}, "notes": ["The bands, and so the gap, were made self-consistent with spin–orbit coupling, with no atom moved.", "The crystal has an inversion, which with time reversal keeps every level twofold, so no band's spins are split.", "Coordinates of k are in the reciprocal axes of the conventional cell."], "caution": "The crystal's structure or ground state is in some doubt; see the notes after the results.", "values": {"r²SCAN_gap_without_the_coupling_eV": 0.6, "r²SCAN_gap_with_the_coupling_eV": 0.6, "valence_top_at": "near k = (0.56, 0, 0)", "conduction_bottom_at": "zone-boundary point k = (0, 1, 0)", "valence_spin_splitting_meV": 0, "valence_spin_splitting_coefficient_α_eV_Å": 0, "conduction_spin_splitting_meV": 0, "conduction_spin_splitting_coefficient_α_eV_Å": 0}, "structure": {"cell": {"a": 6.598, "b": 11.599, "c": 6.458}, "sites": [["Na", "8j", 0.1495, 0.3636, 0], ["Ge", "4a", 0, 0, 0.25], ["As", "8j", 0.1959, 0.1129, 0]], "relaxed_in": "r²SCAN+rVV10", "starting_structure": "a calculated one, made by putting other elements into a structure from the Materials Project or the Crystallography Open Database and relaxing it with the learned potential PET-OMat"}, "ground_state": {"method": "r²SCAN+rVV10", "program": "dft", "energy_above_hull_meV_per_atom": 32, "magnetic_order": "none"}, "notes_on_the_results": {"notes": ["Without the coupling, neither edge is a threefold level that lies clear of the other bands, so no split-off energy is given.", "The remaining notes are on the crystal's structure and ground state.", "At its size, the gap in r²SCAN+rVV10 is typically 20 to 40% too narrow, by our tests, and can be under half the real one."]}, "run_times": {"this_property": ["r²SCAN single point, 2 runs (10 atoms): 11 s (36 k-points) and 16 s (144 k-points) on 4 vCPUs (Intel Xeon).", "r²SCAN single point with band energies (10 atoms, 96 k-points, bands at 96 k-points): 10 s on 16 vCPUs (Intel Xeon).", "r²SCAN single point with band energies, 2 runs (10 atoms, 96 k-points): 12 s (bands at 11 k-points) and 14 s (bands at 10 k-points) on 4 vCPUs (Intel Xeon).", "r²SCAN+SOC single point with band energies (10 atoms, 72 k-points, with a search for the band edges over many further k-points): 19 s on 16 vCPUs (AMD EPYC).", "Together these used 11 vCPU-minutes."]}}